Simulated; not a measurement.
{"formula": "BaBiBS4", "space_group": "C2/m", "property": "point defect", "of": {"defect": "Bi on Ba's site"}, "method": {"name": "HSE06 supercell at one k-point, with the atoms held where r²SCAN left them after a search in PBEsol, and corrected for its size", "program": "VASP 6.6.1, with our DFT code for the band gap and the permittivities, and pydefect 0.10.1 for the correction", "known_error": "This sort of defect wasn't checked systematically, but donors' levels deeper than 0.1 eV were 0.3 eV from measured ones on average, and anion vacancies' 0.5 eV."}, "notes": ["Charges from +3 to −1 were calculated, in a supercell of 56 atoms whose images lie 9.9 Å apart. There, at one mean-value k-point, away from Γ, VASP relaxed 20 defect structures with PBEsol, and then, with r²SCAN, the best at each charge that the defect held. A relaxation stops, often at its first step in the second functional, once it is predicted to gain under 4 meV more in the first or 8 meV in the second, and that gain is counted. One that runs out of steps may have up to 50 meV left. The size correction (after Kumagai and Oba) uses a static permittivity taken as 8 to over 200 by axis. In our DFT code's perturbation theory with r²SCAN a polar vibration is too near zero in frequency to fix the permittivity, and that vibration is taken as real and very soft.", "Only the nearest neighbours are listed, so longer bonds may be left out.", "In such a compound of Bi, HSE06's gap may be too wide as well as too narrow, and the levels' depths err with it.", "The remaining notes are on the crystal's structure and ground state.", "Without spin–orbit coupling, the gap in r²SCAN of a compound of Pb, Bi or Po can be far wider than the real one, as it is in PbTe and Bi₂Te₃.", "With spin–orbit coupling a gap in r²SCAN is usually too narrow, so it needn't be nearer the real one than the gap without."], "caution": "Some of these results are doubtful; see the notes after them.", "values": {"host_band_gap_eV": 2.79, "stable_charges": null, "transition_levels": [{"charges": "+1/-1", "above_valence_band_eV": null, "below_conduction_band_eV": null}]}, "structure": {"cell": {"a": 15.173, "b": 6.269, "c": 7.676, "beta": 101.29}, "sites": [["Ba", "4i", 0.1805, 0, 0.1905], ["Bi", "4i", 0.4515, 0, 0.2419], ["B", "4i", 0.1041, 0, 0.656], ["S", "4i", 0.0348, 0, 0.82], ["S", "4i", 0.3397, 0, 0.9546], ["S", "8j", 0.1395, 0.2477, 0.5708]], "relaxed_in": "r²SCAN", "starting_structure": "a measured one from the Crystallography Open Database"}, "ground_state": {"method": "r²SCAN", "program": "our DFT code", "energy_above_hull_meV_per_atom": 0, "magnetic_order": "none"}, "notes_on_the_results": {"notes": ["From another starting structure this defect rearranged the whole cell, so a lower form exists, its energies are upper limits, and its levels may be wrong.", "VASP then ran HSE06 on four of the defect's structures and on the perfect cell, with the atoms held. Those are the states that were stable in r²SCAN or might become so, and the hybrid hasn't tested any other charge. The valence-band top is the perfect cell's highest level, moved by r²SCAN's step from its k-point to the true top, and the gap of 2.8 eV is HSE06's by our DFT code. These values leave out spin–orbit coupling, which narrows the ground state's gap by 0.31 eV.", "The study in r²SCAN has these doubts. At a charge of −1, but for the move of the conduction-band bottom to HSE06's, electrons are bound hardly more deeply than in the perfect crystal, if at all, and may lie on the host. So that charge isn't counted. Whether a charge more negative than +1 is stable isn't known, since that turns on an energy that this method can't give. The hybrid ran only on its structures, so a level beside a charge of −1 isn't settled here either.", "As the Fermi level rises through the gap, the defect's charge seems to go from +1 to −1. (+1/−1) isn't settled, and came out 2.05 eV above the valence-band top and 0.73 eV below the conduction-band bottom. It takes more than one electron at once (negative U), and there the charge 0 lies 0.24 eV higher.", "Counting from the valence-band top, the study from r²SCAN's energies, in the same gap, has (+1/−1) at 2.06 eV. Not all of that study's levels are settled.", "At a charge of +1, it has 5 S at 2.65 to 3.29 Å, where Ba had 9 S at 3.24 to 3.47 Å (of which 4 S are now 3.56 to 4.10 Å away), and lies 0.7 Å off the site. At a charge of −1, it has 1 B at 2.51 Å and 4 S at 2.59 to 3.29 Å, where Ba had 9 S at 3.24 to 3.47 Å (of which 5 S are now 3.74 to 4.51 Å away), and lies 1.2 Å off the site."]}, "run_times": {"this_property": ["Our DFT code, r²SCAN single point (14 atoms, 30 k-points): 9 s on 4 vCPUs (AMD EPYC).", "Our DFT code, HSE06 single point with band energies (14 atoms, 30 k-points, bands at 5 k-points): 3.0 min on 16 vCPUs (AMD EPYC).", "Our DFT code, r²SCAN single point with band energies (14 atoms, 64 k-points, bands at 4 k-points): 15 s on 4 vCPUs (AMD EPYC).", "Our DFT code, r²SCAN DFPT Γ-point phonons, permittivity and Born charges with their ground state (14 atoms, 48 k-points, further k-points of its own for the field's response): 59 s on 16 vCPUs (AMD EPYC).", "Our DFT code, r²SCAN DFPT Γ-point phonons with their ground state (14 atoms, 192 k-points): 82 s on 16 vCPUs (AMD EPYC).", "pydefect, finite-size charge corrections, 31 runs: 3 to 7 s each on 4 vCPUs, summing to 2.3 min.", "Its runs, timed or not, include those on the perfect crystal, and the semilocal search for the defect's structures."]}}